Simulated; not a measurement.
{"formula": "K2AtCl", "space_group": "R-3m", "property": "effective masses", "method": {"name": "r²SCAN+rVV10 without spin–orbit coupling or phonons, as the bare bands' conductivity masses, averaged over each edge's carriers at 300 K", "program": "The DFT code and BoltzTraP2 26.3.1", "known_error": "Without spin–orbit coupling, masses in compounds of Tl, Pb, Bi, Po or At can be far off, and in our tests on two lead chalcogenides were about four times the measured ones or more."}, "notes": ["A carrier's mass is the harmonic mean over directions.", "The distance to the next band is the least at one k-point, among the states within 0.1 eV of the edge.", "Spin–orbit coupling on its heavy atoms can change the masses markedly.", "Spin–orbit coupling splits a degenerate valence top, and can make the holes' density-of-states mass lighter.", "Values are capped at 50 mₑ. A heavier mass is only rough, and the interpolation's noise can make it far too light.", "The remaining notes are on the crystal's structure and ground state.", "Nearly all the compounds of At from which the hull is built are copies of like elements' compounds, so a missing competing phase is likelier than usual.", "Spin–orbit coupling, left out unless a result names it, is strong in At. In our r²SCAN tests it raised four astatides' formation energies by 0.2 eV per At atom, lowered KAtF₄'s by as much, and narrowed the astatides' gaps by up to 0.9 eV.", "The gap in r²SCAN+rVV10 is typically 20 to 30% too narrow, by our tests.", "With spin–orbit coupling a gap in r²SCAN+rVV10 is usually too narrow, so it needn't be nearer the real one than the gap without."], "values": {"electron_mass_mₑ": 0.35, "electron_masses_by_direction_mₑ": {"in the ab plane": 0.36, "along c": 0.33}, "electron_density_of_states_mass_mₑ": 0.35, "effective_density_of_conduction_states_at_300_K_per_cm3": 5.1e+18, "conduction_bottom_at": "Γ", "distance_to_the_next_conduction_band_eV": 1.9, "hole_mass_mₑ": 2.1, "hole_masses_by_direction_mₑ": {"in the ab plane": 1.4, "along c": "over 50"}, "hole_density_of_states_mass_mₑ": 4.7, "effective_density_of_valence_states_at_300_K_per_cm3": 2.6e+20, "valence_top_at": "Γ", "distance_to_the_next_valence_band_eV": 0.0}, "structure": {"cell": {"a": 4.722, "c": 23.387}, "sites": [["K", "6c", 0, 0, 0.2376], ["At", "3a", 0, 0, 0], ["Cl", "3b", 0, 0, 0.5]], "relaxed_in": "r²SCAN+rVV10", "starting_structure": "a guess, made by putting other elements into another crystal's structure, with its cell estimated from like compounds, by learned potentials and a fit to DFT's volumes"}, "ground_state": {"method": "r²SCAN+rVV10", "program": "dft", "energy_above_hull_meV_per_atom": 26, "magnetic_order": "none"}, "notes_on_the_results": {"notes": ["Holes, whose edge lies at Γ: 1.40 mₑ in the ab plane and 66 along c, with a harmonic mean of 2.08. Their density-of-states mass, with all bands and valleys, is 4.73 mₑ. Two bands meet at the edge, to within 5 meV."]}, "run_times": {"this_property": ["r²SCAN+rVV10 single point with band energies, 4 runs (4 atoms, 64 k-points): from 11 s (bands at 48 k-points) to 25 s (bands at 206 k-points) on 4 vCPUs (Intel Xeon), summing to 68 s.", "r²SCAN+rVV10 single point with band energies, 2 runs (4 atoms, 64 k-points, bands at 320 k-points): 4 to 15 s each on 16 vCPUs.", "BoltzTraP2, band interpolation and Boltzmann transport (4 atoms, 3 bands, 421 irreducible k-points): 19 s on 4 vCPUs (Intel Xeon).", "Together these used 11 vCPU-minutes."]}}